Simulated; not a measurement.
{"formula": "TiFe3Si2", "space_group": "P-3m1", "property": "band gap under pressure", "method": {"name": "r²SCAN, from cells of slightly less and more volume with the shape and atoms relaxed, at 0 K", "program": "dft", "known_error": "In our tests of r²SCAN on nine mostly stiff crystals without moments, the gap's dE/d ln V was on average 1.0 eV from the measured one and its dE/dP 7 meV per GPa, though a soft crystal's error per GPa can be many times that."}, "notes": ["The remaining notes are on the crystal's structure and ground state.", "r²SCAN puts the magnetic metals Cr, Fe and Co too low in energy beside many of their compounds, so one that has been made can seem unstable, most of all where that element is among its competing phases.", "In an intermetallic compound, boride, carbide or silicide of a transition metal, the gap in r²SCAN can be too wide as well as too narrow."], "structure": {"cell": {"a": 3.945, "c": 9.678}, "sites": [["Ti", "2d", "1/3", "2/3", 0.1697], ["Fe", "2c", 0, 0, 0.2576], ["Fe", "2d", "1/3", "2/3", 0.4227], ["Fe", "2d", "1/3", "2/3", 0.9155], ["Si", "1a", 0, 0, 0], ["Si", "1b", 0, 0, 0.5], ["Si", "2d", "1/3", "2/3", 0.6653]], "relaxed_in": "r²SCAN", "starting_structure": "a guess, made by putting other elements into another crystal's structure, and relaxing or resizing it with learned potentials"}, "values": {"gap_slope_with_pressure_meV_per_GPa": 4.7, "gap_slope_with_log_volume_eV": -1.21, "least_direct_gap_slope_with_log_volume_eV": -1.27, "hydrostatic_bulk_modulus_GPa": 258}, "ground_state": {"method": "r²SCAN", "program": "dft", "energy_above_hull_meV_per_atom": 7, "band_gap_eV": 0.32, "magnetic_order": "none"}, "notes_on_the_results": {"notes": ["With 1% less and more volume (steps of 0.01 in ln V), and the shape and atoms relaxed, the pressure changes by +2.64 and −2.53 GPa, which is a bulk modulus of 258 GPa. Each 1% of volume changes a by 0.34% and c by 0.33%.", "The r²SCAN gap changes by +12 meV when squeezed and by −12 meV when stretched, so dE/d ln V is −1.21 eV and dE/dP is 4.7 meV per GPa.", "The least direct gap changes by +13 meV when squeezed and by −13 meV when stretched, so its dE/d ln V is −1.27 eV and its dE/dP is 4.9 meV per GPa."]}, "run_times": {"this_property": ["r²SCAN relaxation in a fixed cell, 5 runs (12 atoms, 400 k-points): from 4 s (1 step) to 16 s (3 steps) on 16 vCPUs, summing to 55 s.", "r²SCAN single point with band energies, 3 runs (12 atoms, 243 k-points, bands at 33 k-points): 12 to 14 s each on 4 vCPUs (Intel Xeon), summing to 40 s.", "Together these used 17 vCPU-minutes."]}}